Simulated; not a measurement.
{"formula": "Ca3Ga3TaSi2O14", "space_group": "P321", "property": "the electronic and static permittivities, Born charges and optical vibrations at Γ", "method": {"name": "the dielectric response, starting from the crystal as relaxed in r²SCAN", "program": "our DFT code", "run_in": "r²SCAN", "as_run": ["Our DFT code calculated the response to a field and the vibrations at Γ by perturbation theory in r²SCAN, for the relaxed crystal."], "by_quantity": ["birefringence: r²SCAN, of the electrons alone, at long wavelengths; in size", "refractive index: r²SCAN, of the electrons alone, at long wavelengths"], "in_general": "Perturbation theory gives the electronic permittivity and, except in most magnets, the Born charges. Where it can't take the ground state's functional, another stands in. Harmonic vibrations give the ions' part. Against measurements, r²SCAN's electronic permittivity was typically 5% off (HSE06's 2%), at worst 31% high or 66% low, and the top frequency 3%. Across 120 crystals, r²SCAN's static permittivity was typically 4% off below 20, and 21% above. Our DFT code gives the electrons' response and force constants. A repeat uses VASP. Our own scripts take slopes where runs give only forces or Berry phases, impose symmetry and sum rules, find the modes, and apply Gonze and Lee's formulas."}, "notes": ["Our DFT code calculated the response to a field and the vibrations at Γ by perturbation theory in r²SCAN, for the relaxed crystal."], "structure": {"cell": {"a": 8.105, "c": 4.978}, "sites": [["Ca", "3e", 0.4234, 0, 0], ["Ga", "3f", 0.7448, 0, 0.5], ["Ta", "1a", 0, 0, 0], ["Si", "2d", "1/3", "2/3", 0.5511], ["O", "2d", "1/3", "2/3", 0.2304], ["O", "6g", 0.0846, 0.2252, 0.2361], ["O", "6g", 0.1554, 0.679, 0.6903]], "relaxed_in": "r²SCAN", "starting_structure": "a measured one from the Crystallography Open Database"}, "values": {"electronic_permittivity": 3.28, "static_permittivity": 23.7, "refractive_index": 1.81, "birefringence": 0.068, "lowest_optical_vibration_at_Γ_in_cm⁻¹": 47, "highest_vibration_at_Γ_without_the_longitudinal_shift_in_cm⁻¹": 998, "highest_vibration_at_Γ_with_the_longitudinal_shift_in_cm⁻¹": 1038}, "notes_on_the_results": {"notes": ["Electronic permittivity ε∞, with the ions held: 3.19 in the plane of a and b and 3.44 along c, with a mean of 3.28. Well below the gap and above the vibrations, the mean gives a refractive index of 1.810, and the birefringence is 0.068, with the higher index for a field along c.", "Born charges in e, as means over directions, with their range over an element's sites: Ca +2.49, Ga +2.97, Ta +5.75, Si +3.09, O −2.18 to −1.80.", "Static permittivity, with the ions free and the cell held: 20.4 in the plane of a and b and 30.2 along c, with a mean of 23.7. Of the 20.4 that the ions add to the mean, 7.23 comes from the vibration at 71 cm⁻¹ (kinetic energy 75% Ca and 17% O) and 5.99 from that at 47 cm⁻¹ (76% O and 17% Ca). The polar vibrations' mean frequency, weighted by what each adds and taken over inverse squares, is 68 cm⁻¹.", "Optical vibrations at Γ, without the longitudinal shift, run from 47 to 998 cm⁻¹, and number 66. The lowest one's kinetic energy is 76% O and 17% Ca, and the highest one's 57% O and 43% Si. With the field that a long polar wave brings, the highest frequency in any direction is 1038 cm⁻¹."]}, "run_times": {"this_calculation": ["Our DFT code, r²SCAN DFPT Γ-point phonons, permittivity and Born charges with their ground state (23 atoms, 36 k-points, 6×6×6 k-mesh for the field's response in a reduced basis): 2.0 min on one H100 GPU."]}}